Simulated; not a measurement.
{"formula": "HfNiIr2", "space_group": "P4/mmm", "property": "Mössbauer parameters", "of": {"nucleus": "193Ir"}, "method": {"name": "r²SCAN", "program": "dft", "known_error": "These runs use's own PAW data, which differ from the ground state's."}, "notes": ["Spin–orbit coupling is left out, which can move the gradients at and beside Hf and Ir. In our tests it moved some heavy elements' by next to nothing, and Bi's in Bi₂Se₃ by over half."], "values": {"sites": {"Ir": {"isomer_shift_mm_per_s": 0.83, "quadrupole_splitting_mm_per_s": 1.99, "Vzz_1e21_V_per_m2": 12.9, "asymmetry": 0.15, "Vzz_axis": "along c"}}}, "structure": {"cell": {"a": 3.919, "c": 3.786}, "sites": [["Hf", "1a", 0, 0, 0], ["Ni", "1c", 0.5, 0.5, 0], ["Ir", "2e", 0, 0.5, 0.5]], "relaxed_in": "r²SCAN", "starting_structure": "a calculated one from the Alexandria database"}, "ground_state": {"method": "r²SCAN", "program": "dft", "energy_above_hull_meV_per_atom": 13, "magnetic_order": "none"}, "notes_on_the_results": {"notes": ["The parameters are for atoms at rest. Velocities are for the γ ray of 73 keV. The splitting has the sign of eQVzz, for the ground level's tabulated quadrupole moment Q of +751 mb (Stone, IAEA, INDC(NDS)-0833, 2021).", "By Löwdin's projections in the DFT code, Ir's d orbitals hold 7.99 electrons, and dxy + dx²−y² − (dxz + dyz)/2 − dz² is −0.09, with z along the axis of Vzz. These counts move charge from anions to cations, so they compare only between sites with like neighbours, and to about 0.03 electron. A positive imbalance makes Vzz more positive, but uneven p orbitals, which aren't counted, often outweigh it.", "The isomer shift is against Ir metal, from the density at the nucleus by a straight line that is fitted to the measured shifts of 7 sites. So few sites make the known error itself unsure, and five of them are complex ions, which we calculated in salts of our own choice."]}, "run_times": {"this_property": ["r²SCAN single point with electric field gradients (4 atoms, 16,800 k-points): 1.8 min on 4 vCPUs (Intel Xeon).", "r²SCAN single point with electric field gradients on a coarser k-mesh as a check (4 atoms, 6,750 k-points): 48 s on 4 vCPUs (Intel Xeon).", "r²SCAN single point (4 atoms, 3,456 k-points): 28 s on 4 vCPUs (AMD EPYC).", "Together these used 12 vCPU-minutes."]}}